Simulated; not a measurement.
{"formula": "ZnBe2S3", "space_group": "Fdd2", "property": "point defect", "of": {"defect": "Cr on Zn's site"}, "method": {"name": "r²SCAN supercell at one k-point, searched from several starting structures in PBEsol, corrected for its size, and set against HSE06's band edges", "program": "VASP 6.6.1, with our DFT code for the band edges and the permittivity, and pydefect 0.10.1 for the correction", "known_error": "Twenty-nine levels of Ti to Cu, nearly all in tetrahedral semiconductors, were 0.2 eV from measured ones on average, but both in gaps of over 3.5 eV were 0.8 too high; formation energies were 0.5 eV off for Schottky and Frenkel pairs, nearly all in halides, and a like calculation of neutral oxygen vacancies was 0.8 eV off."}, "notes": ["Charges from +4 to −2 were calculated, in a supercell of 72 atoms whose images lie 10.0 Å apart. There, at one mean-value k-point, away from Γ, VASP relaxed 38 defect structures with PBEsol, and then, with r²SCAN, the best at each charge that the defect held. A relaxation stops, often at its first step in the second functional, once it is predicted to gain under 4 meV more in the first or 8 meV in the second, and that gain is counted. One that runs out of steps may have up to 50 meV left. The size correction (after Kumagai and Oba) uses a static permittivity of 7.7 to 7.8 by axis.", "The remaining notes are on the crystal's structure and ground state.", "The gap in r²SCAN is typically 20 to 30% too narrow, by our tests."], "caution": "Some of these results are doubtful; see the notes after them.", "values": {"host_band_gap_eV": 4.1, "stable_charges": [2, 1, 0, -1], "transition_levels": [{"charges": "+2/+1", "above_valence_band_eV": 0.28, "below_conduction_band_eV": 3.82}, {"charges": "+1/0", "above_valence_band_eV": 1.28, "below_conduction_band_eV": 2.82}, {"charges": "0/-1", "above_valence_band_eV": 2.75, "below_conduction_band_eV": 1.35}], "formation_energy_with_fermi_level_at_valence_band_top_eV": {"+2": -0.53, "+1": -0.24, "0": 1.04, "-1": 3.79}, "formation_energy_with_fermi_level_in_mid_gap_eV": 1.04, "growth_for_these_energies": {"favours_the_defect": "most", "chemical_potentials_from_elements_at_0_K_eV": {"Cr": -0.05, "Zn": -0.15}, "in_equilibrium_with": ["the phases into which the crystal would decompose, in its place", "solid ZnS from the Materials Project", "solid CrZn₂ (structure by analogy)", "solid ZnCr₂S₄ from the Materials Project"]}, "unpaired_electrons": {"+2": 2, "+1": 3, "0": 4, "-1": 5}, "capture_of_a_carrier": {"charge_before": -1, "captures": "hole", "zero_phonon_line_eV": 2.75, "relaxation_energy_eV": 0.28, "mean_phonon_energy_meV": 58, "huang_rhys_factor": 4.9, "classical_barrier_to_nonradiative_capture_eV": 5.42, "emission_peak_if_radiative_eV": 2.47, "emission_width_at_300_K_eV": 0.33}}, "structure": {"cell": {"a": 7.148, "b": 21.424, "c": 10.031}, "sites": [["Zn", "16b", 0.0017, 0.1696, 0], ["Be", "8a", 0, 0, 0.0005], ["Be", "8a", 0, 0, 0.4999], ["Be", "16b", 0.0009, 0.1656, 0.4991], ["S", "16b", 0.0018, 0.2576, 0.1332], ["S", "16b", 0.0161, 0.4212, 0.6233], ["S", "16b", 0.0162, 0.0825, 0.6174]], "relaxed_in": "r²SCAN", "starting_structure": "a calculated one from the Alexandria database"}, "ground_state": {"method": "r²SCAN", "program": "our DFT code", "energy_above_hull_meV_per_atom": 19, "magnetic_order": "none"}, "notes_on_the_results": {"notes": ["Aligned by the mean electrostatic potential, HSE06's valence-band top lies 0.46 eV below r²SCAN's, and its conduction-band bottom 0.09 eV above r²SCAN's, whose gap is 3.56 eV with the supercell's settings. Unless it is said below, a deep level stays put while those edges move, so its depth changes by that edge's shift.", "At a charge of +2, with two unpaired electrons and 82% of the atoms' spin on one Cr, it has 4 S at 2.22 to 2.24 Å, where Zn had 4 S at 2.31 Å. At a charge of +1, with three unpaired electrons and 90% of the atoms' spin on one Cr, it has 4 S at 2.30 Å, where Zn had 4 S at 2.31 Å. At a charge of 0, with four unpaired electrons and 95% of the atoms' spin on one Cr, it has 4 S at 2.33 to 2.41 Å, where Zn had 4 S at 2.31 Å. At a charge of −1, with five unpaired electrons and 94% of the atoms' spin on one Cr, it has 4 S at 2.40 Å, where Zn had 4 S at 2.31 Å.", "These energies put the crystal 19 meV per atom above its competing phases of other formulas, which is within the functional's error, so it is taken as level with them, which narrows the chemical potentials' range or fixes them.", "At a charge of −1 the defect can capture a hole from the valence-band top, which frees 2.75 eV. The atoms then move, by 0.9 amu^½ Å in mass-weighted distance, and give 0.28 eV to phonons, so the emission peaks at 2.47 eV. Of that relaxation, 0.12 eV is the correction for the cell's size, mostly for the ions' polarisation beyond it. The motion and its forces are only those within the cell. By the forces that set off that motion, the phonons' mean energy is 58 meV, and so the Huang–Rhys factor is 4.9. That makes the band 0.30 eV wide at half its height in the cold, and 0.33 eV at 300 K. The two states' parabolas cross 5.4 eV up, which is the classical barrier to capture without light. Any error in HSE06's gap passes into these energies. Stiff modes rule the phonons' mean energy, so the Huang–Rhys factor is a lower bound. This isn't the light of a transition within Cr's own d or f shells, which wasn't calculated. In our tests in GaN, this method's emission peaks were 0.15 to 0.9 eV too low.", "Where Cr has a partly filled d or f shell, its levels are less sure, since r²SCAN misplaces such a shell. That near the valence-band top, and at so high a charge, (+2/+1) may not lie in the gap at all, given the error of the correction for the cell's size.", "With the Fermi level at the valence-band top, the formation energy is 1.92 eV at a charge of +4. By these runs that charge is never stable, and in a larger cell the defect may not keep it.", "With the Fermi level less than 0.26 eV above the valence-band top, or less than 0.31 eV below the conduction-band bottom, its energy is below zero, so it would form until it had pushed the Fermi level back.", "The level (+2/+1) lies inside r²SCAN's own valence band, and would leave the gap if it moved with that edge to HSE06's. Only the nearest neighbours are listed, so longer bonds may be left out. HSE06 often makes so wide a gap too narrow, by a few tenths of an eV or, in the widest, by over 2 eV, so levels may lie further from one edge or both than is given, and one just inside the true gap may be missed. The edges' error also passes into the formation energies of charged states, and of those with a shallow or localised carrier."]}, "run_times": {"this_property": ["Our DFT code, r²SCAN single point (24 atoms, 32 k-points): 13 s on 4 vCPUs (Intel Xeon).", "Our DFT code, HSE06 single point with band energies (24 atoms, 15 k-points, bands at 1 k-point): 45 s on 16 vCPUs (AMD EPYC).", "Our DFT code, r²SCAN single point with band energies (24 atoms, 63 k-points, bands at 4 k-points): 18 s on 4 vCPUs (Intel Xeon).", "Our DFT code, r²SCAN DFPT Γ-point phonons, permittivity and Born charges with their ground state (24 atoms, 32 k-points, further k-points of its own for the field's response): 78 s on 16 vCPUs (AMD EPYC).", "pydefect, finite-size charge corrections, 38 runs: 1 to 4 s each on 4 vCPUs (AMD EPYC), summing to 1.8 min.", "Its runs, timed or not, include those on the perfect crystal, and any on an element, but not those behind its hull of competing phases."]}}